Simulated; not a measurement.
{"formula": "RbPuSnS3", "space_group": "P2_1/m", "property": "electric field gradients and quadrupole couplings", "method": {"name": "r²SCAN+rVV10", "program": "dft", "known_error": "In our tests on 74 crystals, none a known magnet or with a U, 83 quadrupole couplings lay typically 10% from the measured ones, but small ones can be far off, and in four salts with nearly degenerate d orbitals Fe's Mössbauer splittings were mostly 1.6 to 3 times too large."}, "notes": ["The gradients are for atoms at rest. Vzz is the tensor's principal value of largest size. A coupling is the size of eQVzz/h, for the isotope's tabulated quadrupole moment Q (Stone, IAEA, INDC(NDS)-0833, 2021). A site's number counts its element's sites in the structure's order.", "Spin–orbit coupling is left out, which can move the gradients at and beside Pu and Sn. In our tests it moved some heavy elements' by next to nothing, and Bi's in Bi₂Se₃ by over half.", "The remaining notes are on the crystal's structure and ground state.", "A partly filled 5f shell has several states in r²SCAN, and a calculation can end in one that is up to 0.1 eV per atom above the lowest, with another gap and another ranking of the magnetic orders.", "r²SCAN puts the filled 5f levels of plutonium too high and the empty ones too low, so the real gap may be much wider than r²SCAN's.", "With spin–orbit coupling a gap in r²SCAN+rVV10 is usually too narrow, so it needn't be nearer the real one than the gap without.", "r²SCAN+rVV10 can choose the wrong magnetic order, or give one to a crystal that really has none."], "caution": "Some of these results are doubtful; see the notes after them.", "structure": {"cell": {"a": 8.36, "b": 4.083, "c": 11.329, "beta": 107.1}, "sites": [["Rb", "2e", 0.2175, 0.25, 0.2529], ["Pu", "2e", 0.6393, 0.25, 0.15], ["Sn", "2e", 0.1559, 0.25, 0.5623], ["S", "2e", 0.1158, 0.25, 0.7745], ["S", "2e", 0.5976, 0.25, 0.8997], ["S", "2e", 0.6381, 0.25, 0.3997]], "relaxed_in": "r²SCAN+rVV10", "starting_structure": "a calculated one from the Alexandria database"}, "values": {"sites": {"Rb": {"Vzz_1e21_V_per_m2": -4.87, "asymmetry": 0.18, "isotope": "87Rb", "quadrupole_coupling_size_MHz": 15.7, "highest_NQR_line_MHz": 7.9}, "Pu": {"Vzz_1e21_V_per_m2": null}, "Sn": {"Vzz_1e21_V_per_m2": -13.8, "asymmetry": 0.02}, "S1": {"Vzz_1e21_V_per_m2": 9.69, "asymmetry": 0.06, "isotope": "33S", "quadrupole_coupling_size_MHz": 16.3, "highest_NQR_line_MHz": 8.14}, "S2": {"Vzz_1e21_V_per_m2": 0.96, "asymmetry": 0.4, "isotope": "33S", "quadrupole_coupling_size_MHz": 1.61, "highest_NQR_line_MHz": 0.824}, "S3": {"Vzz_1e21_V_per_m2": 7.7, "asymmetry": 0.97, "isotope": "33S", "quadrupole_coupling_size_MHz": 12.9, "highest_NQR_line_MHz": 7.41}}}, "ground_state": {"method": "r²SCAN+rVV10", "program": "dft", "energy_above_hull_meV_per_atom": 42, "magnetic_order": "ferromagnetic", "kind_of_order_is_decided_in_this_method": false}, "notes_on_the_results": {"notes": ["In 10²¹ V/m², Vzz comes out as +16.7 (asymmetry 0.11) at Pu. That isn't given as a value, since the f shell may be partly filled, and this calculation can't be relied on for which of its orbitals are filled.", "The gradients are those of the magnetic state, whose order, uneven filling of the orbitals or slight distortion can give a site a gradient or an asymmetry that the structure's symmetry forbids. Where it makes a site's atoms differ, the largest is given. Vzz runs from +14.4 to +16.7 at Pu and from +0.61 to +0.96 at S2. An NQR line leaves out the hyperfine field of that order, which would split it.", "Where the asymmetry is near 1, Vzz's sign and axis say little.", "The remaining notes are on the crystal's structure and ground state.", "The ground state's moments on plutonium are the spins alone, without the orbital moments that spin–orbit coupling brings. The real moments on plutonium, and their order, may be quite different, or they may vanish.", "The magnetic order is undecided, since an order that lay near or below parallel spins in rougher runs has no final run on this structure.", "A distortion to a lower symmetry shifts atoms by up to 0.01 Å, which is averaged out in the structure that is given."]}, "run_times": {"this_property": ["r²SCAN+rVV10 single point with electric field gradients, with its SCF unconverged (48 atoms, 36 k-points, spin-polarised): 33 min on 16 vCPUs (Intel Xeon).", "r²SCAN+rVV10 single point with electric field gradients (48 atoms, 36 k-points, spin-polarised): 45 min on 32 vCPUs (Intel Xeon).", "Together these used 33 vCPU-hours."]}}